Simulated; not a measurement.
{"formula": "KAlGe2O6", "space_group": "C2/c", "property": "spin–orbit splittings at the band edges", "method": {"name": "r²SCAN with spin–orbit coupling", "program": "dft", "known_error": "In our tests on 11 semiconductors with no atom heavier than tellurium, r²SCAN's split-off energies were typically 5% under the measured ones (in Carrier and Wei, arXiv:cond-mat/0403409), while its gaps are usually too narrow, and its spin splittings have had only one test against measurement (Sakano et al., arXiv:1205.3005)."}, "notes": ["The bands, and so the gap, were made self-consistent with spin–orbit coupling, with no atom moved.", "The crystal has an inversion, which with time reversal keeps every level twofold, so no band's spins are split.", "Coordinates of k are in the reciprocal axes of the conventional cell.", "The remaining notes are on the crystal's structure and ground state.", "The gap in r²SCAN is typically 20 to 30% too narrow, by our tests."], "structure": {"cell": {"a": 9.996, "b": 11.12, "c": 5.666, "beta": 111.55}, "sites": [["K", "4e", 0, 0.1028, 0.25], ["Al", "4e", 0, 0.7788, 0.25], ["Ge", "8f", 0.1878, 0.4179, 0.1597], ["O", "8f", 0.0757, 0.2981, 0.0341], ["O", "8f", 0.1305, 0.1187, 0.7338], ["O", "8f", 0.1603, 0.4652, 0.4363]], "relaxed_in": "r²SCAN", "starting_structure": "a calculated one from the Alexandria database"}, "values": {"r²SCAN_gap_without_the_coupling_eV": 4.11, "r²SCAN_gap_with_the_coupling_eV": 4.1, "valence_top_at": "near k = (0.33, 0, 0.38)", "conduction_bottom_at": "Γ", "valence_spin_splitting_meV": 0, "valence_spin_splitting_coefficient_α_eV_Å": 0, "conduction_spin_splitting_meV": 0, "conduction_spin_splitting_coefficient_α_eV_Å": 0}, "ground_state": {"method": "r²SCAN", "program": "dft", "energy_above_hull_meV_per_atom": 81, "magnetic_order": "none"}, "notes_on_the_results": {"notes": ["Without the coupling, neither edge is a threefold level that lies clear of the other bands, so no split-off energy is given."]}, "run_times": {"this_property": ["r²SCAN+SOC single point with band energies (20 atoms, 36 k-points, with a search for the band edges over many further k-points): 11 s on 16 vCPUs (Intel Xeon)."]}}